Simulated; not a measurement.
{"formula": "CaNiIr2Al4", "space_group": "R-3m", "property": "orbital make-up of the electronic states", "method": {"name": "r²SCAN, with Löwdin's projections of the states", "program": "our DFT code", "known_error": "In our tests on 61 crystals, our DFT code and VASP agreed within 0.05 eV on a centre and 1 point on a share nine times in ten, but another choice of orbitals often changes a share by 10 to 60% of itself, and typically moves a centre by 0.1 eV, or by 0.3 for an early metal's d and 0.7 for a metal's p."}, "notes": ["Our DFT code projects the states on free atoms' orbitals, made orthogonal by Löwdin's method, and our own script averages over energy, so counts and shares are approximate.", "A shell's centre is the mean energy of the middle 80% of its filled states, over all its element's atoms, and its marks are the means around their 10% and 90% points. Its count includes its share of the bonds, so a formally empty shell has one too.", "Energies are from the Fermi level, and states are counted down to −12 eV, or −17 for Al 3p. A shell may have gaps between its marks, so its centre is a mean and needn't be a level. Weight in a distant band can pull a mark far out, and the centre too.", "Densities of states are of both spins, and are converged to about 5%, except beside narrow peaks and in dips. Those at the Fermi level are averaged over about 0.1 eV, so beside a steep edge they take in its tail.", "The rest of the states lies in shells that aren't named, such as most elements' outer s, or in no orbital, as between the atoms. Most metals' empty p shells aren't projected on, so their neighbours' counts and shares take in part of that weight.", "The empty d shell of Ca is projected on for the shares, and not for the counts.", "The d shell of Ca is wide enough to take in part of the neighbours' states, so its weight at the Fermi level can be too high.", "These states are calculated without spin–orbit coupling, which would split Ir 5d."], "caution": "The crystal's structure or ground state is in some doubt; see the notes after the results.", "structure": {"cell": {"a": 4.173, "c": 26.45}, "sites": [["Ca", "3a", 0, 0, 0], ["Ni", "3b", 0, 0, 0.5], ["Ir", "6c", 0, 0, 0.2318], ["Al", "6c", 0, 0, 0.1348], ["Al", "6c", 0, 0, 0.4094]], "relaxed_in": "r²SCAN", "starting_structure": "a calculated one from the Alexandria database"}, "values": {"filled_shells": {"Ni 3d": {"electrons_per_atom": 8.9, "centre_eV": -2.58, "lower_mark_eV": -4.5, "upper_mark_eV": -1.5}, "Ir 5d": {"electrons_per_atom": 8.3, "centre_eV": -3.34, "lower_mark_eV": -5.6, "upper_mark_eV": -1.6}, "Al 3p": {"electrons_per_atom": 2.3, "centre_eV": -3.98, "lower_mark_eV": -8.1, "upper_mark_eV": -0.9}}, "states_at_the_fermi_level_per_eV_per_atom": 0.36, "mean_states_per_eV_per_atom_in_ranges_from_the_fermi_level": {"−1.5 to 0 eV": 0.36, "−0.3 to 0 eV": 0.38, "0 to 0.3 eV": 0.47, "0 to 1.5 eV": 0.42}, "shares_at_the_fermi_level_percent": {"Al 3p": 33, "Ir 5d": 26, "Ni 3d": 15, "Ca 3d": 12, "the rest": 14}, "states_at_the_fermi_level_per_eV_per_atom_of_its_element": {"Ca 3d": 0.34, "Ni 3d": 0.42, "Ir 5d": 0.37, "Al 3p": 0.24}}, "ground_state": {"method": "r²SCAN", "program": "our DFT code", "energy_above_hull_meV_per_atom": 80, "magnetic_order": "ferromagnetic", "kind_of_order_is_decided_in_this_method": false}, "notes_on_the_results": {"notes": ["Within 1.5 eV of the Fermi level the density of states, per eV and atom and averaged over about 0.1 eV, is highest (0.69) at the lower end of that range. Within 1.5 eV of the Fermi level it is lowest (0.24) at −0.50 eV.", "The remaining notes are on the crystal's structure and ground state.", "The magnetic order is undecided, since a rougher run with opposed spins, which are slight within the atomic spheres, ended near or below parallel spins and wasn't followed up. DFT often gives a metal weak moments that the real one lacks, so this one's may not be real."]}, "run_times": {"this_property": ["Our DFT code, r²SCAN single point with density of states, 4 runs (8 atoms, 18×18×18 k-mesh for the density of states, spin-polarised): from 54 s (10×10×10 k-mesh) to 2.0 min (15×15×15 k-mesh) on 16 vCPUs (AMD EPYC), summing to 5.7 min.", "Of these, the runs added for the analysis of the shells (methods run: r²SCAN) used 48 vCPU-minutes.", "Of these, the runs added for the analysis of the Fermi level (methods run: r²SCAN) used 43 vCPU-minutes.", "A calculation may also rest on runs that weren't added for it."]}}